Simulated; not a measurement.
{"formula": "MoCo2Pt", "space_group": "I-4m2", "property": "magnetic moments under pressure", "method": {"name": "r²SCAN, from cells of slightly less and more volume with the shape and atoms relaxed, at 0 K", "program": "dft", "known_error": "In our tests of r²SCAN on three strongly magnetic metals, the net moment's fall with pressure was within 12% of the measured one in two of them, but three times too small in YFe₂, and in 29 crystals whose d ln m/d ln V was 1 or more, another meta-GGA found no magnetic order in half, and typically differed by a factor of two in the rest."}, "notes": ["The values leave out spin–orbit coupling.", "The remaining notes are on the crystal's structure and ground state.", "r²SCAN puts the magnetic metals Cr, Fe and Co too low in energy beside many of their compounds, so one that has been made can seem unstable, most of all where that element is among its competing phases.", "r²SCAN can give a metal moments that are too large, or that the real one lacks, and can choose the wrong order."], "structure": {"cell": {"a": 3.713, "c": 7.574}, "sites": [["Mo", "2a", 0, 0, 0], ["Co", "2b", 0, 0, 0.5], ["Co", "2c", 0, 0.5, 0.25], ["Pt", "2d", 0, 0.5, 0.75]], "relaxed_in": "r²SCAN", "starting_structure": "a calculated one from the Alexandria database"}, "values": {"log_moment_slope_with_log_volume": 1.82, "hydrostatic_bulk_modulus_GPa": 231}, "ground_state": {"method": "r²SCAN", "program": "dft", "energy_above_hull_meV_per_atom": 116, "magnetic_order": "ferromagnetic"}, "notes_on_the_results": {"notes": ["With 2% less and more volume (steps of 0.02 in ln V), and the shape and atoms relaxed, in the same magnetic order, the pressure changes by +4.86 and −4.37 GPa, which is a bulk modulus of 231 GPa. Each 1% of volume changes a by 0.39% and c by 0.21%.", "The integral of the spin density's size, which is 0.92 μB per atom, changes by −3.66% when squeezed and by +3.64% when stretched, so d ln m/d ln V is 1.82. The net moment changes by −0.065 and +0.069 μB per formula unit."]}, "run_times": {"this_property": ["r²SCAN relaxation in a fixed cell, 7 runs (4 atoms, 3,888 k-points, spin-polarised, 1 step): 12 to 30 s each on 16 vCPUs, summing to 2.5 min."]}}